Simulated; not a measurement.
{"formula": "RbPbPS4", "space_group": "Pnma", "property": "band gap", "method": {"name": "HSE06, without phonons or spin–orbit coupling, but for the values that name the coupling", "program": "dft", "known_error": "In our tests on 56 compounds of Tl, Pb or Bi, HSE06 without spin–orbit coupling missed the measured gap by 0.5 eV on average, and was usually too wide."}, "notes": ["HSE06's band edges were sought on its k-mesh, at points where the ground state's bands lie at or near their edges, and where its own levels pointed to a narrower gap. So a place that symmetry doesn't fix is usually taken from those bands, and is only rough.", "The change that spin–orbit coupling makes to the gap is from HSE06 made self-consistent with it.", "In our tests on 16 gaps under 4 eV, HSE06 with the coupling was 0.2 eV narrower than measured on average, and it can be 1 eV narrower in an ionic crystal.", "Coordinates of k are in the reciprocal axes of the conventional cell.", "The remaining notes are on the crystal's structure and ground state.", "A measured crystal that otherwise matches it is reported with a distortion to a lower symmetry, which the calculated one lacks."], "values": {"band_gap_eV": 3.24, "gap_type": "indirect", "valence_top_at": "near k = (0, 0.22, 0.45)", "conduction_bottom_at": "zone-boundary point k = (0, 0, 0.5)", "least_direct_gap_eV": 3.31, "least_direct_gap_at": "zone-boundary point k = (0, 0, 0.5)", "band_gap_with_spin_orbit_eV": 3.02, "least_direct_gap_with_spin_orbit_eV": 3.1}, "structure": {"cell": {"a": 17.125, "b": 6.675, "c": 6.47}, "sites": [["Rb", "4c", 0.2092, 0.25, 0.0036], ["Pb", "4c", 0.4799, 0.25, 0.7859], ["P", "4c", 0.4038, 0.25, 0.2797], ["S", "4c", 0.0211, 0.25, 0.1503], ["S", "4c", 0.3358, 0.25, 0.5377], ["S", "8d", 0.1195, 0.5037, 0.6021]], "relaxed_in": "r²SCAN+rVV10", "starting_structure": "a calculated one from the Materials Project"}, "ground_state": {"method": "r²SCAN+rVV10", "program": "dft", "energy_above_hull_meV_per_atom": 0, "band_gap_eV": 2.72, "band_gap_with_spin_orbit_eV": 2.52, "magnetic_order": "none"}, "notes_on_the_results": {"notes": ["At their nearest, the two edges' k-points lie 0.21 Å⁻¹ apart."]}, "run_times": {"this_property": ["HSE06 single point with band energies (28 atoms, 18 k-points, bands at 7 k-points): 36 s on 32 vCPUs (AMD EPYC).", "HSE06 single point with band energies (28 atoms, 9 k-points, bands at 4 k-points): 32 s on 16 vCPUs (AMD EPYC).", "HSE06+SOC single point with band energies (28 atoms, 9 k-points, bands at 4 k-points): 2.3 min on 32 vCPUs (AMD EPYC).", "Together these used 1.7 vCPU-hours."]}}